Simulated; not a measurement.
{"formula": "C6H4CdN2O4S3", "space_group": "P2_12_12_1", "property": "relaxed structure and formation energy", "method": {"name": "r²SCAN+rVV10", "program": "dft", "known_error": "On molecular and organic crystals with hydrogen in our tests, none with a Hubbard U, it put 14 formation energies 0.1 eV per atom below their measured enthalpies, and made volumes 5% too small, on average. Its competing phases and elements may have used any of our builds. Put on one zero, their energies agreed within 0.13 meV per atom in nine of ten, but about one magnetic run in fifty ended in another state."}, "notes": ["The hull is built from a list of measured and predicted phases of these elements, in the same method. Most of those were relaxed by a learned potential and then loosely by DFT, which in a few left the potential's cell as it was.", "The formation energy leaves out zero-point energy, which matters with so much hydrogen.", "An organic compound can lie far above the hull and still keep, since its bonds change only over high barriers.", "The groups are judged by their atoms' distances, and leave out bonds to metals.", "A label such as C1 counts that element's sites, in the structure's order.", "The formation energy is relative to hcp Cd, graphite, O₂ molecules, N₂ molecules, H₂ molecules and orthorhombic S₈.", "Our list of phases has no other structure of this formula, so none was compared.", "The gap in r²SCAN+rVV10 is typically 20 to 30% too narrow, by our tests."], "values": {"formation_energy_eV_per_atom": -0.375, "energy_above_hull_meV_per_atom": 262, "cohesive_energy_eV_per_atom": 4.73, "band_gap_eV": 3.13, "gap_is_direct": false, "least_direct_gap_eV": 3.26, "density_g_per_cm3": 2.59, "volume_Å3_per_atom": 12.07, "magnetic_order": "none", "covalent_groups_of_non_metals_per_formula_unit": {"C6H4N2O4S3": 1}, "dimensions_of_bonding": 3, "is_polar": false, "nearest_neighbours_Å": {"C–H": 1.09, "C–O": 1.25, "C–N": 1.31, "C–S": 1.73, "Cd–O": 2.28}, "neighbours": {"Cd": "6 O at 2.28 to 2.72 Å and 1 N at 2.42 Å", "C1 and C6": "1 N at 1.31 to 1.32 Å and 2 S at 1.73 to 1.74 Å", "C2 and C5": "2 H at 1.09 Å (109° apart), 1 C at 1.50 to 1.52 Å and 1 S at 1.81 to 1.83 Å (C–C–S 108 to 111°)", "C3 and C4": "2 O at 1.25 to 1.27 Å (122 to 123° apart) and 1 C at 1.50 to 1.52 Å", "O1": "1 C at 1.27 Å and 2 Cd at 2.28 and 2.45 Å", "O2 and O3": "1 C at 1.26 Å and 1 Cd at 2.31 Å (C–O–Cd 95 to 100°)", "O4": "1 C at 1.25 Å and 2 Cd at 2.32 and 2.72 Å", "N1": "1 C at 1.32 Å and 1 N at 1.35 Å (C–N–N 113°)", "N2": "1 C at 1.31 Å, 1 N at 1.35 Å (C–N–N 114°) and 1 Cd at 2.42 Å", "H1, H2, H3 and H4": "1 C at 1.09 Å", "S1, S2 and S3": "2 C at 1.73 to 1.83 Å (88 to 101° apart)"}, "shortest_distances_of_other_pairs_Å": {"Cd–C": 2.72}, "lowest_mixture_of_other_formulas": [{"formula": "C3H3O3N3", "space_group": "C2/c", "share_of_atoms": 0.3, "formation_energy_eV_per_atom": -0.711, "structure_is_from": "the Materials Project"}, {"formula": "NH4HCO3", "space_group": "Pccn", "share_of_atoms": 0.25, "formation_energy_eV_per_atom": -0.965, "structure_is_from": "the Materials Project"}, {"formula": "C", "share_of_atoms": 0.175}, {"formula": "CdS", "space_group": "P6_3mc", "share_of_atoms": 0.1, "formation_energy_eV_per_atom": -0.786, "structure_is_from": "the Materials Project"}, {"formula": "S", "share_of_atoms": 0.1}, {"formula": "CO2", "space_group": "Pa-3", "share_of_atoms": 0.075, "formation_energy_eV_per_atom": -1.384, "structure_is_from": "the Materials Project"}], "energy_above_that_mixture_meV_per_atom": 262}, "measured": ["Measured at an unlisted temperature: a = 4.716 Å, b = 8.312 Å and c = 25.557 Å (Xue et al., Chemical communications (Cambridge, England), 2008; COD 7103007). The relaxed volume is 3.6% smaller. In the measured cell, the relaxed fractional coordinates put every atom but H within 0.18 Å of its measured place, and every H within 0.27 Å. A measured place of H is often rough, above all where it was found with X-rays, which hardly see H and put it too near the atom that it is bonded to. One C atom's 2 nearest O in the measured crystal lie at a mean of 1.23 Å, and in the relaxed one the same atoms lie at a mean of 1.26 Å. Either the calculation or the measurement may be at fault, since published coordinates are often much less sure than the cell.", "Measured: volume 12.52 Å³/atom (293 K, diffraction).", "Measured: volume 12.58 Å³/atom (293 K, diffraction)."], "structure": {"cell": {"a": 4.687, "b": 8.027, "c": 25.666}, "sites": [["Cd", "4a", 0.1962, 0.1616, 0.4377], ["C", "4a", 0.0166, 0.8376, 0.3623], ["C", "4a", 0.0527, 0.6141, 0.4387], ["C", "4a", 0.0853, 1.0043, 0.0212], ["C", "4a", 0.1196, 0.2213, 0.6317], ["C", "4a", 0.2241, 0.807, 0.1826], ["C", "4a", 0.2207, 0.0984, 0.7847], ["O", "4a", 0.0402, 0.3698, 0.4909], ["O", "4a", 0.1318, 0.6671, 0.8725], ["O", "4a", 0.1914, 0.9489, 0.4985], ["O", "4a", 0.2413, 0.3036, 0.5967], ["N", "4a", 0.1468, 0.0054, 0.8248], ["N", "4a", 0.2031, 0.958, 0.3682], ["H", "4a", 0.0211, 0.8705, 0.1763], ["H", "4a", 0.1536, 0.5404, 0.4082], ["H", "4a", 0.181, 0.6838, 0.1989], ["H", "4a", 0.2165, 0.6864, 0.4589], ["S", "4a", 0.0144, 0.7597, 0.2994], ["S", "4a", 0.0446, 0.077, 0.7258], ["S", "4a", 0.207, 0.2583, 0.0894]], "relaxed_in": "r²SCAN+rVV10", "before_relaxation": {"source": "a measured one from the Crystallography Open Database", "space_group": "P2_12_12_1", "cell": {"a": 4.716, "b": 8.312, "c": 25.557}, "sites": [["Cd", "4a", 0.1866, 0.1541, 0.4372], ["C", "4a", 0.021, 0.822, 0.364], ["C", "4a", 0.067, 0.606, 0.4386], ["C", "4a", 0.072, 0.999, 0.0232], ["C", "4a", 0.111, 0.239, 0.6305], ["C", "4a", 0.225, 0.787, 0.1832], ["C", "4a", 0.228, 0.1125, 0.7843], ["O", "4a", 0.038, 0.3657, 0.4878], ["O", "4a", 0.129, 0.6878, 0.8742], ["O", "4a", 0.208, 0.9529, 0.4964], ["O", "4a", 0.239, 0.3218, 0.5976], ["N", "4a", 0.15, 0.0152, 0.8234], ["N", "4a", 0.192, 0.9452, 0.3681], ["H", "4a", 0.0465, 0.8418, 0.1769], ["H", "4a", 0.1436, 0.5424, 0.41], ["H", "4a", 0.1853, 0.6844, 0.1997], ["H", "4a", 0.2222, 0.6625, 0.4552], ["S", "4a", 0.0309, 0.7441, 0.3016], ["S", "4a", 0.0491, 0.0913, 0.7251], ["S", "4a", 0.1915, 0.2512, 0.087]]}}, "notes_on_the_results": {"notes": ["DFT reaches this structure both by itself and after a learned potential has taken the relaxation's first steps. No distortion of lower symmetry was looked for, except any that an order of spins or orbitals brings, so the crystal may be unstable against one.", "Through its 6 O and 1 N, Cd shares corners with 4 Cd. That count leaves out C and S.", "No moments survive from a start with parallel spins.", "The band gap is indirect, from the zone-boundary point k = (0.5, 0, 0.5) to a point near k = (0.1, 0, 0). The least direct gap lies at a point near k = (0.43, 0, 0). Here k is in the reciprocal axes of the conventional cell."]}, "run_times": {"relaxation_and_ground_state": ["The learned potential PET-MAD, first guess at the structure, which DFT may not use (80 atoms): 42 s on 4 vCPUs (AMD EPYC).", "r²SCAN+rVV10 single point, 3 runs (80 atoms): from 29 s to 41 s (both of those: 15 k-points, spin-polarised) on 16 vCPUs (AMD EPYC), summing to 1.8 min.", "r²SCAN+rVV10 relaxation, 2 runs (80 atoms, 15 k-points): 74 s (12 steps) and 98 s (13 steps) on 16 vCPUs (AMD EPYC).", "r²SCAN+rVV10 single point with band energies, 3 runs (80 atoms, 15 k-points): from 21 s (bands at 7 k-points) to 53 s (bands at 37 k-points) on 16 vCPUs (AMD EPYC), summing to 2.1 min.", "Together these used 1.8 vCPU-hours."]}}